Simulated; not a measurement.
{"formula": "C7H4Cl5FOTi", "space_group": "P2_1/c", "property": "Bader charges", "method": {"name": "r²SCAN+rVV10, with Bader's analysis of the density", "program": "our DFT code", "known_error": "In our tests on over 100 crystals, our DFT code's and VASP's mean charges of an element differed by 0.01 e in the median, and by about 0.3 e at most, in perchlorates, where our DFT code's match a calculation with all the electrons."}, "notes": ["Sites are numbered by element in the order of the structure's list, and are given only where an element's atoms differ by 0.05 e or more.", "A Bader charge is not an oxidation state: in a salt it's usually smaller, and in an alloy it also counts how the atoms share the space.", "Our own script averages the atoms' charges, and gives any maximum of the density on a bond between two like atoms of a non-metal or metalloid to those atoms.", "The remaining notes are on the crystal's structure and ground state.", "In a crystal of molecules, the gap in r²SCAN+rVV10 was typically 35 to 45% narrower than by G₀W₀ in our tests."], "values": {"mean_charges_e": {"Ti": 2.12, "H": 0.12, "C": 0.24, "O": -1.23, "Cl": -0.46, "F": -0.68}, "charges_of_unlike_sites_e": {"C1": 1.08, "C2": 0.02, "C3": -0.01, "C4": 0.49, "C5": 0.02, "C6": 0.0, "C7": 0.03, "Cl1": -0.15, "Cl2": -0.55, "Cl3": -0.48, "Cl4": -0.61, "Cl5": -0.52}, "mean_basin_volumes_Å3": {"Ti": 8.1, "H": 6.0, "C": 9.8, "O": 13.8, "Cl": 30.6, "F": 17.1}}, "structure": {"cell": {"a": 6.968, "b": 18.408, "c": 9.361, "beta": 106.35}, "sites": [["Ti", "4e", 0.149, 0.0054, 0.2054], ["H", "4e", 0.268, 0.1826, 0.5943], ["H", "4e", 0.3282, 0.6721, 0.6628], ["H", "4e", 0.4388, 0.1097, 0.9568], ["H", "4e", 0.5065, 0.1215, 0.4792], ["C", "4e", 0.2133, 0.1698, 0.1049], ["C", "4e", 0.3402, 0.2096, 0.0338], ["C", "4e", 0.3564, 0.2144, 0.5389], ["C", "4e", 0.4021, 0.7225, 0.0959], ["C", "4e", 0.4172, 0.7023, 0.6053], ["C", "4e", 0.4544, 0.1683, 0.9613], ["C", "4e", 0.4882, 0.18, 0.4751], ["O", "4e", 0.2268, 0.1041, 0.1245], ["Cl", "4e", 0.036, 0.2182, 0.164], ["Cl", "4e", 0.0422, 0.6047, 0.7517], ["Cl", "4e", 0.0809, 0.0626, 0.3921], ["Cl", "4e", 0.1834, 0.536, 0.4583], ["Cl", "4e", 0.4776, 0.5145, 0.7984], ["F", "4e", 0.2765, 0.6895, 0.1595]], "relaxed_in": "r²SCAN+rVV10", "starting_structure": "a measured one from the Crystallography Open Database"}, "ground_state": {"method": "r²SCAN+rVV10", "program": "our DFT code", "energy_above_hull_meV_per_atom": 193, "magnetic_order": "none"}, "run_times": {"this_property": ["Our DFT code, r²SCAN+rVV10 single point with Bader charges (76 atoms, 40 k-points): 2.0 min on 16 vCPUs (Intel Xeon)."]}}